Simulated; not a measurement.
{"formula": "Y2Au4Al", "space_group": "R-3m", "property": "relaxed structure and formation energy", "method": {"name": "r²SCAN", "program": "our DFT code", "known_error": "On alloys and other crystals with few anions or none in our tests, it missed measured formation enthalpies by 0.05 eV per atom and volumes by 1.5% on average. Its competing phases and elements may have used any of our builds. Put on one zero, their energies agreed within 0.13 meV per atom in nine of ten, but about one magnetic run in fifty ended in another state."}, "notes": ["A learned potential took the relaxation's first steps, and DFT finished it. No distortion of lower symmetry was looked for, except any that an order of spins or orbitals brings, so the crystal may be unstable against one.", "The values with spin–orbit coupling rest on a further run, with no atom moved. All the others leave it out. In our tests on six compounds, our DFT code and VASP differed by 0.01 eV per atom on average in the coupling's effect on the formation energy.", "The hull is built from a list of measured and predicted phases of these elements, in the same method. Most of those were relaxed by a learned potential and then loosely by DFT, which in a few left the potential's cell as it was.", "In our tests the cohesive energies of 22 transition metals missed by 0.4 eV per atom on average, and a compound carries its elements' errors in proportion.", "The states at the Fermi level are averaged over about 0.1 eV.", "A label such as Au1 counts that element's sites, in the structure's order.", "The formation energy is relative to hcp Y (ferromagnetic in r²SCAN, unlike the real metal; the moments lower that metal by about 40 meV per Y atom), fcc Au and fcc Al.", "Our list of phases has no other structure of this formula, so none was compared."], "values": {"formation_energy_eV_per_atom": -0.796, "energy_above_hull_meV_per_atom": 76, "cohesive_energy_eV_per_atom": 4.44, "band_gap_eV": 0.0, "states_at_fermi_level_per_eV_per_atom": 0.44, "unenhanced_sommerfeld_coefficient_mJ_per_K2_per_mol_of_atoms": 1.05, "density_g_per_cm3": 11.11, "volume_Å3_per_atom": 21.19, "magnetic_order": "none", "formation_energy_with_spin_orbit_eV_per_atom": -0.823, "band_gap_with_spin_orbit_eV": 0.0, "states_at_fermi_level_with_spin_orbit_per_eV_per_atom": 0.43, "dimensions_of_bonding": 3, "is_polar": false, "nearest_neighbours_Å": {"Au–Al": 2.7, "Au–Au": 2.76, "Y–Au": 2.96}, "neighbours": {"Y": "10 Au (7 at 2.96 to 3.10 and 3 at 3.53 Å) and 3 Al at 3.49 Å", "Au1": "4 Au (3 at 2.76 and 1 at 3.02 Å) and 6 Y (3 at 2.96 and 3 at 3.53 Å)", "Au2": "3 Al at 2.70 Å, 4 Au (3 at 3.00 and 1 at 3.02 Å) and 4 Y (3 at 3.03 and 1 at 3.10 Å)", "Al": "6 Au at 2.70 Å and 6 Y at 3.49 Å"}, "shortest_distances_of_other_pairs_Å": {"Y–Y": 3.83}, "lowest_mixture_of_other_formulas": [{"formula": "YAu2", "space_group": "I4/mmm", "share_of_atoms": 0.643, "formation_energy_eV_per_atom": -0.919, "structure_is_from": "the Materials Project"}, {"formula": "YAu2Al2", "space_group": "P4/nmm", "share_of_atoms": 0.357, "formation_energy_eV_per_atom": -0.786, "structure_is_by_analogy": true}], "energy_above_that_mixture_meV_per_atom": 76}, "structure": {"cell": {"a": 4.486, "c": 25.527}, "sites": [["Y", "6c", 0, 0, 0.425], ["Au", "6c", 0, 0, 0.1854], ["Au", "6c", 0, 0, 0.3035], ["Al", "3a", 0, 0, 0]], "relaxed_in": "r²SCAN", "before_relaxation": {"source": "a calculated one from the Alexandria database", "space_group": "R-3m", "cell": {"a": 4.54, "c": 25.494}, "sites": [["Y", "6c", 0, 0, 0.4255], ["Au", "6c", 0, 0, 0.185], ["Au", "6c", 0, 0, 0.3032], ["Al", "3a", 0, 0, 0]]}}, "notes_on_the_results": {"notes": ["No lower state came from starting with parallel or opposed spins."]}, "run_times": {"relaxation_and_ground_state": ["The learned potential PET-MAD, first guess at the structure, which DFT may not use (7 atoms): 16 s on 4 vCPUs (AMD EPYC).", "Our DFT code, r²SCAN single point, 9 runs: from 9 s (7 atoms, 256 k-points, spin-polarised, light settings) to 23 s (7 atoms, 722 k-points) on 4 vCPUs, summing to 2.1 min.", "Our DFT code, r²SCAN single point, 2 runs (14 atoms, 128 k-points, spin-polarised, light settings): 11 to 17 s each on 16 vCPUs (Intel Xeon).", "Our DFT code, r²SCAN relaxation (7 atoms, 256 k-points, 6 steps): 11 s on 4 vCPUs (Intel Xeon).", "Our DFT code, r²SCAN single point with band energies (7 atoms, 392 k-points, bands at 156 k-points): 17 s on 4 vCPUs (Intel Xeon).", "Our DFT code, r²SCAN single point with density of states (7 atoms, 196 k-points, 1,568-point k-mesh for the density of states): 13 s on 4 vCPUs (Intel Xeon).", "Our DFT code, r²SCAN+SOC single point with density of states (7 atoms, 196 k-points, 1,568-point k-mesh for the density of states): 19 s on 16 vCPUs (Intel Xeon).", "Together these used 25 vCPU-minutes."]}}